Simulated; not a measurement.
{"formula": "Pt6Cu5Sn", "space_group": "Immm", "property": "relaxed structure and formation energy", "method": {"name": "r²SCAN", "program": "our DFT code", "known_error": "On alloys and other crystals with few anions or none in our tests, it missed measured formation enthalpies by 0.05 eV per atom and volumes by 1.5% on average. Its competing phases and elements may have used any of our builds. Put on one zero, their energies agreed within 0.13 meV per atom in nine of ten, but about one magnetic run in fifty ended in another state."}, "notes": ["A learned potential took the relaxation's first steps, and DFT finished it. No distortion of lower symmetry was looked for, except any that an order of spins or orbitals brings, so the crystal may be unstable against one.", "The values with spin–orbit coupling rest on a further run, with no atom moved. All the others leave it out. In our tests on six compounds, our DFT code and VASP differed by 0.01 eV per atom on average in the coupling's effect on the formation energy.", "The hull is built from a list of measured and predicted phases of these elements, in the same method. Most of those were relaxed by a learned potential and then loosely by DFT, which in a few left the potential's cell as it was.", "In our tests the cohesive energies of 22 transition metals missed by 0.4 eV per atom on average, and a compound carries its elements' errors in proportion.", "The states at the Fermi level are averaged over about 0.1 eV.", "A label such as Pt1 counts that element's sites, in the structure's order.", "The formation energy is relative to fcc Pt, fcc Cu and grey Sn.", "Our list of phases has no other structure of this formula, so none was compared.", "r²SCAN puts grey tin, the reference for Sn, about 0.1 eV per atom too far below white tin, the metal (against the real difference in Mehl et al., arXiv:2010.07168). So a metal's formation energy can be about 0.1 eV too high for each Sn atom, as our fit to measured intermetallics also finds, with a wide scatter. That changes its energy above the hull only where elemental Sn is a competing phase."], "structure": {"cell": {"a": 3.988, "b": 7.106, "c": 11.943}, "sites": [["Pt", "4g", 0, 0.2384, 0], ["Pt", "8l", 0, 0.2544, 0.3314], ["Cu", "2b", 0, 0.5, 0.5], ["Cu", "4i", 0, 0, 0.1698], ["Cu", "4j", 0.5, 0, 0.3288], ["Sn", "2c", 0.5, 0.5, 0]], "relaxed_in": "r²SCAN", "before_relaxation": {"source": "a calculated one from the Alexandria database", "space_group": "Immm", "cell": {"a": 4.019, "b": 7.2, "c": 12.074}, "sites": [["Pt", "4g", 0, 0.2388, 0], ["Pt", "8l", 0, 0.2538, 0.3314], ["Cu", "2b", 0, 0.5, 0.5], ["Cu", "4i", 0, 0, 0.1696], ["Cu", "4j", 0.5, 0, 0.3285], ["Sn", "2c", 0.5, 0.5, 0]]}}, "values": {"formation_energy_eV_per_atom": -0.26, "energy_above_hull_meV_per_atom": 1, "cohesive_energy_eV_per_atom": 5.0, "band_gap_eV": 0.0, "states_at_fermi_level_per_eV_per_atom": 0.4, "unenhanced_sommerfeld_coefficient_mJ_per_K2_per_mol_of_atoms": 0.94, "density_g_per_cm3": 15.77, "volume_Å3_per_atom": 14.1, "magnetic_order": "none", "formation_energy_with_spin_orbit_eV_per_atom": -0.236, "band_gap_with_spin_orbit_eV": 0.0, "states_at_fermi_level_with_spin_orbit_per_eV_per_atom": 0.42, "dimensions_of_bonding": 3, "is_polar": false, "nearest_neighbours_Å": {"Pt–Cu": 2.59, "Pt–Sn": 2.71}, "neighbours": {"Pt1": "6 Cu (2 at 2.62, 2 at 2.64 and 2 at 2.76 Å), 2 Sn at 2.73 Å and 4 Pt at 2.83 Å [cuboctahedron]", "Pt2": "7 Cu at 2.59 to 2.69 Å, 1 Sn at 2.71 Å and 4 Pt (2 at 2.79 and 2 at 2.83 Å) [cuboctahedron]", "Cu1": "8 Pt (4 at 2.62 and 4 at 2.66 Å) and 4 Cu at 2.84 Å [cuboctahedron]", "Cu2": "8 Pt (4 at 2.64 and 4 at 2.65 Å) and 4 Cu (2 at 2.75 and 2 at 2.84 Å) [cuboctahedron]", "Cu3": "8 Pt (2 at 2.59, 4 at 2.69 and 2 at 2.76 Å), 2 Cu at 2.75 Å and 2 Sn at 2.86 Å [cuboctahedron]", "Sn": "8 Pt (4 at 2.71 and 4 at 2.73 Å) and 4 Cu at 2.86 Å [cuboctahedron]"}, "shortest_distances_of_other_pairs_Å": {"Sn–Sn": 3.99}, "lowest_mixture_of_other_formulas": [{"formula": "Pt4Cu3Sn", "space_group": "I4/mmm", "share_of_atoms": 0.667, "formation_energy_eV_per_atom": -0.301, "structure_is_from": "Alexandria"}, {"formula": "PtCu", "space_group": "R-3m", "share_of_atoms": 0.333, "formation_energy_eV_per_atom": -0.184, "structure_is_from": "the Materials Project"}], "energy_above_that_mixture_meV_per_atom": 1}, "notes_on_the_results": {"notes": ["The relaxed crystal is itself among the listed phases, one from Alexandria.", "No lower state came from starting with parallel spins."]}, "run_times": {"relaxation_and_ground_state": ["The learned potential PET-MAD, first guess at the structure, which DFT may not use (12 atoms): 9 s on 4 vCPUs (AMD EPYC).", "Our DFT code, r²SCAN single point, 4 runs (12 atoms): from 12 s (48 k-points, spin-polarised) to 27 s (225 k-points, spin-polarised, light settings) on 4 vCPUs (AMD EPYC), summing to 84 s.", "Our DFT code, r²SCAN single point (12 atoms, 540 k-points): 10 s on 16 vCPUs (AMD EPYC).", "Our DFT code, r²SCAN relaxation, 2 runs (12 atoms, 5 steps): 12 s (240 k-points) and 21 s (540 k-points) on 16 vCPUs (AMD EPYC).", "Our DFT code, r²SCAN single point with band energies (12 atoms, 300 k-points, bands at 192 k-points): 19 s on 16 vCPUs (AMD EPYC).", "Our DFT code, r²SCAN single point with density of states (12 atoms, 135 k-points, 1,080-point k-mesh for the density of states): 13 s on 16 vCPUs (AMD EPYC).", "Our DFT code, r²SCAN+SOC single point with density of states (12 atoms, 135 k-points, 1,080-point k-mesh for the density of states): 43 s on 16 vCPUs (AMD EPYC).", "Together these used 38 vCPU-minutes."]}}